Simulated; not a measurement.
{"property": "adsorption energy", "adsorbate": "Zr(NMe2)4", "adsorbate_name": "tetrakis(dimethylamido)zirconium", "adsorbate_formula": "C8H24N4Zr", "surface": "bare Cu₂O(111)", "series": ["Adsorption of compounds of Zr on bare Cu₂O(111), changing the ligands", "Adsorption of the compounds M(NMe2)4 on bare Cu₂O(111), changing the central atom M", "Adsorption of Zr(NMe2)4 on bare oxides, changing the oxide"], "definition": "The energy of the slab with one adsorbate, less those of the relaxed clean slab and the free adsorbate, so that a negative one means binding. It has no zero-point, thermal or spin–orbit term.", "method": "Plane-wave PAW DFT, with a dipole correction and Gaussian smearing of 0.01 eV, extrapolated to none. r²SCAN+rVV10 relaxed the slabs at a cutoff of 570 eV with the Γ point. rev-vdW-DF2, RPBE-D3, HSE06-D3 and ωB97M-V are self-consistent single points on those structures, at 510 eV (570 for ωB97M-V). D3 is the dftd3 library's, with zero damping for RPBE and Becke–Johnson damping for HSE06. The free adsorbate is in a box, at Γ, relaxed from a conformer that the learned potential OrbMol chose. The DFT code's cutoffs are the middle of a smooth edge, and its single points have its search for lower electronic states. The slab's runs have no spin, and that with the adsorbate was tested for a magnetic state.", "slab": "The slab was cut from the bulk crystal, with 4 trilayers, of which the lowest 2 are held. Its back is bare and relaxed. Its cell has 32 O and 64 Cu, and one adsorbate on one side, which is 0.81 per nm².", "search": "The learned potential PET-MAD with D3 and another learned potential proposed poses from 240 starts and 48 further moves. DFT took a few steps in 10 trials, and went on to relax 2. The search was for the whole molecule, and didn't look for its reactions, whose products may lie much lower. Starts were put in contact, so a barrier may lie between the gas and a structure here.", "known_errors": "Against 25 measured energies of small molecules on bare MgO, TiO₂ and ZnO, r²SCAN+rVV10 passed our check. It missed them by 0.12 eV on average (20% of their mean), always binding too strongly, and changes between like cases by 0.08 eV (23%). The other methods' errors in the energies were 9% in rev-vdW-DF2, 17% in RPBE-D3, 24% in HSE06-D3 and 19% in ωB97M-V. None of those adsorbates had Zr, so this case counts as unchecked. In 76 adsorptions of molecules on silicon and, less often, its oxide and nitride, mostly weak ones, the mean differences from our values corrected to CCSD(T) were 8% (0.05 eV) for r²SCAN+rVV10, 10% for rev-vdW-DF2, 12% for ωB97M-V, 15% for RPBE-D3 and 17% for HSE06-D3. In 70 random cases, two searches that were at least as thorough as this one differed by over 0.05 eV in five (by up to 1.2 eV, or about 50%), and in a sixth only one of them found a minimum with the molecule whole. So a lower structure is missed in a few per cent or more. In 25 cases, 1.3 to 2 times the area moved the energy by 0.02 eV on average (1%), and 0.19 at most. In 27 cases on nine crystalline faces, a slab half as thick again moved it by 0.01 eV on average (1%) and 0.08 at most, but on rutile TiO₂(110) the thickness moved it by up to 0.3 eV (12%).", "notes": ["This is the stoichiometric face, whose singly bonded Cu have sunk sideways, 1.6 Å from their sites, and move easily. A face without them may be more stable, and wasn't tried.", "Relaxed again without the adsorbate, the slab ended 0.11 eV below its first form in r²SCAN+rVV10, and the energies count from that lower one. The search was then made again on the lowered slab, and its counts are of that second one."], "adsorption_energy_eV": {"r²SCAN+rVV10": -4.1, "rev-vdW-DF2": -3.47, "RPBE-D3": -4.12, "HSE06-D3": -4.36, "ωB97M-V": -4.38}, "agreement": "The 5 functionals agree on the sign. They span 0.91 eV, or 22% of r²SCAN+rVV10's value.", "log10_of_the_desorption_rate_per_s": {"about": "Only an estimate, which takes the binding energy for the barrier. Its prefactor of 1e16 per second is assumed, and could be off by two or three powers of ten. Each 0.1 eV of error in the energy is about another, and r²SCAN+rVV10 mostly binds too strongly, so the true rate is probably higher, and may lie outside the range. A reaction may come first.", "150 °C": {"r²SCAN+rVV10": -33, "range_over_the_functionals": [-36, -25]}, "300 °C": {"r²SCAN+rVV10": -20, "range_over_the_functionals": [-23, -15]}}, "in_r²SCAN+rVV10": {"geometry": {"about": "A bond here is a distance within 0.4 Å of the sum of two covalent radii, or 0.3 Å with H.", "binding": "Its Zr is bonded to 1 O of the surface; 2 of its N are each bonded to 1 Cu of the surface.", "bonds_to_the_surface": {"adsorbate Zr (which had bonds to 4 N) to surface O (which had bonds to 3 Cu)": {"ang": [2.1], "bond_index_ICOBI": [0.64]}, "adsorbate N (which had bonds to 2 C and 1 Zr) to surface Cu (which had bonds to 1 O)": {"ang": [1.91, 1.92], "bond_index_ICOBI": [0.42, 0.43]}}, "height_of_its_lowest_N_over_the_outermost_O_ang": 1.4, "its_most_changed_bonds_free_and_adsorbed_ang": {"Zr–N": [[2.058, 2.411], [2.059, 2.355], [2.058, 2.041], [2.058, 2.046]], "C–N": [[1.443, 1.478], [1.443, 1.476], [1.448, 1.478], [1.448, 1.475]], "C–H": [[1.101, 1.09], [1.092, 1.1], [1.101, 1.094], [1.092, 1.099]]}, "largest_move_in_the_slab_but_for_H_ang": {"Cu": 1.14}, "shortest_distance_to_its_periodic_images_ang": 3.68}, "parts_of_the_energy_eV": {"straining_the_slab": 1.18, "straining_the_adsorbate": 2.76, "between_its_periodic_images_without_the_slab": 0.0, "joining_the_two_in_those_shapes": -8.04}, "rVV10's_term_within_the_whole_eV": -1.08, "bader_charges_e": {"net_on_the_adsorbate's_atoms": 0.22, "at_its_closest_bonds_before_and_after": {"adsorbate Zr (which had bonds to 4 N)": [2.36, 2.41], "surface O (which had bonds to 3 Cu)": [-1.07, -1.21], "adsorbate N (which had bonds to 2 C and 1 Zr)": [-1.26, -1.17], "surface Cu (which had bonds to 1 O)": [0.33, 0.53]}}, "dipole_of_the_free_adsorbate_debye": 0.03, "shift_of_the_vacuum_level_on_adsorption_eV": -1.11, "other_relaxed_structures": [{"binding": "Its Zr is bonded to 1 O of the surface; 2 of its N are each bonded to 1 Cu of the surface.", "closest_bonds": ["adsorbate Zr (which had bonds to 4 N) to surface O (which had bonds to 3 Cu), 2.13 Å", "adsorbate N (which had bonds to 2 C and 1 Zr) to surface Cu (which had bonds to 1 O), 1.91 Å"], "energy_from_the_same_zero_eV": -4.01}], "structure": {"about": "In Å, from the slab's nearest atom, with z along the outward normal.", "cell_ang": [[11.965, 0.0, 0.0], [-5.982, 10.362, 0.0], [0.0, 0.0, 33.0]], "adsorbate": ["Zr -1.08 2.31 2.27", "C -4.11 1.03 2.64", "N -2.76 1.39 2.98", "C -2.41 0.90 4.31", "H -4.23 -0.06 2.58", "H -4.82 1.40 3.40", "H -4.40 1.46 1.68", "H -3.01 1.39 5.09", "H -1.35 1.08 4.54", "H -2.57 -0.18 4.39", "C 1.47 0.44 2.35", "N 0.07 0.29 1.89", "C -0.46 -0.91 2.55", "H 1.95 1.31 1.89", "H 1.49 0.58 3.44", "H 2.07 -0.44 2.10", "H -0.36 -0.83 3.64", "H 0.10 -1.81 2.25", "H -1.51 -1.06 2.30", "C -3.60 4.38 2.64", "N -2.34 4.33 1.87", "C -1.52 5.46 2.35", "H -4.31 3.64 2.28", "H -4.07 5.37 2.55", "H -3.41 4.21 3.71", "H -0.53 5.46 1.88", "H -1.99 6.43 2.13", "H -1.38 5.40 3.44", "C -0.13 3.37 5.15", "N 0.09 3.14 3.74", "C 1.33 3.75 3.31", "H -1.11 3.01 5.47", "H 0.64 2.87 5.77", "H -0.08 4.44 5.39", "H 1.49 3.64 2.23", "H 1.34 4.83 3.53", "H 2.20 3.31 3.82"], "nearest_atoms_of_the_slab": ["Cu 0.00 0.00 0.00", "Cu -2.72 4.59 0.02", "O -0.22 2.90 0.45", "Cu -4.69 2.49 -0.38", "O -2.95 -2.13 0.62", "O -5.95 3.51 0.45", "Cu -0.07 4.57 -0.37", "Cu 1.36 2.32 -0.36", "O -3.31 1.27 -0.61", "O 3.37 -1.82 0.38", "Cu -1.28 7.51 -0.22", "Cu 3.25 -0.15 -0.32", "O 0.14 6.39 -0.58", "O 3.07 1.68 -0.58", "Cu -1.66 2.17 -0.56", "Cu -1.44 -2.78 -0.11", "Cu -3.19 -0.52 -0.18", "Cu 1.85 -2.57 -0.23", "O 0.24 -3.39 -0.57", "Cu -5.88 5.20 -0.12", "Cu 1.65 7.31 -0.08", "Cu -5.64 -1.05 -0.53", "Cu 4.52 2.76 -0.24", "O -0.05 -0.28 -1.84", "O -3.03 4.99 -1.79"]}}, "orbital_levels_from_the_vacuum_eV": {"about": "A thin slab's edges differ from a thick crystal's, and may be those of either face. An empty level within 1.2 eV of the vacuum is left out.", "r²SCAN+rVV10": {"free_adsorbate": {"highest_filled": -4.71}, "clean_slab_on_the_mesh": {"highest_filled": -5.04, "lowest_empty": -4.18}, "with_the_adsorbate_on_the_mesh": {"highest_filled": -3.91, "lowest_empty": -2.98, "shares_of_those_on_the_adsorbate": [0.0, 0.01]}}, "HSE06": {"free_adsorbate": {"highest_filled": -5.35}, "clean_slab_on_the_mesh": {"highest_filled": -5.63, "lowest_empty": -3.61}, "with_the_adsorbate_on_the_mesh": {"highest_filled": -4.62, "lowest_empty": -2.53, "shares_of_those_on_the_adsorbate": [0.01, 0.01]}}}, "runs_below": "They are those on the slab with its adsorbate, and any that ran out of memory. The references' had like inputs, and are left out with their warnings. The first steps were stopped after six on purpose, which the DFT code can call a failure.", "run_times": ["run in the DFT code that needed more memory, 7 runs: 66 to 1,824 s each on 8 vCPUs (AMD EPYC, Intel Xeon).", "relaxations with a learned potential, and not DFT, 2 runs (133 atoms): 39 to 75 s each on one shared H100.", "search for poses with the learned potential PET-MAD-S 1.6.0 and D3, 2 runs (133 atoms): 1,716 to 2,555 s each on 16 vCPUs (AMD EPYC, Intel Xeon).", "r²SCAN+rVV10 first steps from several poses in the DFT code, 6 runs (133 atoms): 390 to 2,021 s each on 8 vCPUs (AMD EPYC, Intel Xeon).", "r²SCAN+rVV10 relaxation, 5 runs (133 atoms): 480 to 1,041 s each on 8 vCPUs (AMD EPYC, Intel Xeon).", "r²SCAN+rVV10 single point, 4 runs (133 atoms): 324 to 705 s each on 16 vCPUs (AMD EPYC, Intel Xeon).", "rev-vdW-DF2 and RPBE single points (133 atoms): 238 s on 8 vCPUs (Intel Xeon).", "HSE06 single point (133 atoms): 1,838 s on 8 vCPUs (Intel Xeon).", "ωB97M-V single point (133 atoms): 2,808 s on 16 vCPUs (Intel Xeon)."]}